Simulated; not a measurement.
{"material": "amorphous Si₃N₄", "defect": "interstitial Co", "method": "These results are calculated by density functional theory, in the hybrid HSE06 unless a key names another functional. The film is modelled by 6 periodic cells, with no surface, which were chosen from 32 for a low energy, a wide gap and few dangling bonds. First learned NEP potentials quenched them from the melt at about 20 K/ps and a chosen density, with springs against gas molecules, and the learned PET-MAD-S 1.6 annealed those. r²SCAN then aged each by keeping whichever of over 100 local disturbances lowered it, and r²SCAN+rVV10 relaxed it to zero stress. Plain r²SCAN then relaxed its atoms once more. Each site is a random hollow of a cell. The film only relaxes about the defect, and isn't melted or annealed with it, so an impurity that was there during growth may be bonded otherwise. The search can move the defect by a bond or more, and to another place at each charge. Our plane-wave PAW DFT code relaxed each charge at fixed volume and spin, first in r²SCAN (500 eV) from distorted starts and from the neighbouring charges' structures, and then in HSE06 (450 eV) from the best of those, and at some sites also from the bond that two holes make in the cell with nothing added, at Γ. Spin–orbit coupling and zero-point motion are left out. Charged cells have Kumagai and Oba's correction, and vertical levels that of Gake et al., both in our own code, with the film's dielectric constants from perturbation theory in r²SCAN, at Γ in one to three of its cells. A carrier that is trapped away from the defect gets a point charge of its own, even in a neutral cell. Where such a neutral has one pair and no spin, the defect's point charge is shifted by the dipole of the ions' moves. With a distant carrier the correction is rough, and can be off by more than the error stated below.", "known_error": "In our tests, mostly on vacancies, H and main-group guests in oxides and nitrides, a site's thermodynamic level in HSE06 moved by 0.05 eV in VASP at the same structures (root mean square), by 0.2 in a cell four times as large, and by 0.2 with 60% more starts, which moved a mean of six sites by 0.1. Most hardly moved, and a few by 1 eV or more. Those starts moved HSE06's vertical levels by 0.4 eV, and formation energies in both HSE06 and r²SCAN by 0.2, apart from two sites in Si₃N₄. Where we compared them, HSE06's gaps of such cells lay from about 1.5 eV under measured ones (SiO₂ and AlN) to about 1 over (Nb₂O₅), so whether a level near an edge is in a real film's gap isn't settled.", "check_against_measurements": "We found no measured level of an identified defect in an amorphous nitride. In HSE06, eleven vertical levels in amorphous oxides were 0.9 eV from measured absorption, photoemission and detrapping energies (root mean square), which misses our bar of 0.6, though an absorption also has the attraction that these leave out. The error in a change was 1.2 eV, against 2.1 for predicting none. HSE06's thermodynamic levels in two silicate glasses failed against redox potentials in melts: under 80% of pairs were in order, and changes were worse than predicting none. A melt compensates each charge and these cells don't, and the errors follow the defect's charge, by about 1 eV for each unit.", "definitions": "A level is the Fermi level at which two relaxed charges are equal in energy, whatever barrier lies between them. A vertical level keeps the atoms of its first charge, and has no attraction between electron and hole. Each method's edges are its own highest filled and lowest empty levels of the same cell with nothing added. They can be tail states, and they and the film's own traps can lie on the miscoordinated atoms that a fast quench leaves. U is the level at which a charge gains an electron less that at which it loses one. It is given only at sites where every carrier is on or beside the defect, and the spin on the Co changes in both steps with no bond between anions made or broken, so its mean needn't be the difference of the mean levels. A carrier counts as spread if under about half of it lies in a sphere of 15 atoms' volume. So small a cell can't hold a shallow, hydrogen-like state. A state with no unpaired electron is spin-restricted. Some vertical levels' final states were also tried with two unpaired electrons, of parallel or opposed spins, and the lowest that is on or beside the defect counts. Each method has its own state of each charge, which is the lowest that it found before any correction, except that one with a spread carrier has to be 0.7 eV lower to count, and one with a carrier trapped elsewhere 0.5 eV. Charges that weren't tried can be lower, as the film itself can trap further carriers. A bond is any contact within 0.45 Å of the covalent radii's sum that no third atom bridges at over 80°. But two cations, or two anions, that have two N or O neighbours in common count as bonded only if they share a filled orbital near the gap. Formation energies have the Fermi level at the method's own valence edge, and exchange atoms with fcc Co. They leave out what the glass itself gained, where undoing the defect shows a gain. If the Co held all the change, its formal valence would be the charge. An atom's spin or share is that in its Voronoi cell. Where a state lists contacts between the film's cations, two that have an N or O neighbour in common appear only if they share a filled orbital near the gap. A real bond can be missing from that list.", "charges_tried": ["+3", "+2", "+1", "0"], "charges_left_out_as_too_large_for_the_cell": ["+4"], "site": "2 of 6", "place_angstrom": [1.66, 9.08, -0.09], "the_host_cells_atoms_by_number_of_bonds_in_r2scan": {"N": {"2": 1, "3": 60, "4": 3}, "Si": {"4": 46, "5": 2}}, "structure_before_relaxing_made_from_the_r2scan_host": {"lattice_angstrom": [[10.619, -0.158, -0.106], [-0.158, 10.69, -0.141], [-0.106, -0.141, 10.479]], "positions_angstrom": {"N1": [0.55, 4.46, 7.62], "N2": [4.6, 6.64, 1.6], "N3": [0.06, 0.04, 9.48], "N4": [8.17, 7.61, 5.54], "N5": [5.01, 1.41, 7.91], "N6": [9.99, 6.92, 7.73], "N7": [3.79, 0.19, 2.84], "N8": [1.54, 6.43, 2.78], "N9": [5.34, 2.45, 2.53], "N10": [9.63, 4.79, 9.61], "N11": [8.57, 9.39, 0.23], "N12": [2.85, 2.61, 3.83], "N13": [8.96, 4.4, 1.33], "N14": [6.06, 8.9, 1.23], "N15": [9.39, 5.34, 3.94], "N16": [0.97, 1.73, 7.36], "N17": [8.9, 1.53, 7.37], "N18": [7.3, 2.91, 9.3], "N19": [1.65, 4.62, 5.12], "N20": [2.07, 8.1, 8.61], "N21": [0.48, 9.07, 1.73], "N22": [0.34, 3.34, 2.8], "N23": [2.88, 5.61, 7.9], "N24": [4.03, 3.67, 6.18], "N25": [1.42, 6.94, 6.08], "N26": [4.28, 9.87, 5.14], "N27": [3.47, 9.45, 0.34], "N28": [5.15, 1.53, 4.97], "N29": [1.36, 10.52, 4.1], "N30": [-0.05, 8.21, 4.43], "N31": [8.09, 2.64, 3.16], "N32": [10.11, 2.69, 4.92], "N33": [9.4, 1.93, 0.3], "N34": [3.03, 3.09, 8.62], "N35": [6.72, 2.96, 6.47], "N36": [8.3, 8.12, 2.8], "N37": [1.63, 1.11, 1.49], "N38": [6.93, 7.29, 7.66], "N39": [3.98, 5.3, 3.74], "N40": [2.85, 8.22, 4.15], "N41": [4.43, 7.19, 9.51], "N42": [4.89, 9.41, 8.45], "N43": [5.58, 4.73, 8.1], "N44": [5.77, 7.71, 4.06], "N45": [2.2, 6.57, 0.4], "N46": [4.1, 1.62, 0.25], "N47": [9.72, 0.06, 5.54], "N48": [6.36, 5.55, 5.37], "N49": [7.35, 0.08, 9.34], "N50": [6.81, -0.2, 6.52], "N51": [6.74, 5.3, 2.7], "N52": [0.83, 9.57, 6.78], "N53": [9.88, 0.44, 2.74], "N54": [7.0, 0.95, 1.13], "N55": [2.98, 3.95, 1.55], "N56": [4.83, 7.48, 6.45], "N57": [7.17, 5.92, -0.07], "N58": [9.87, 6.99, 0.83], "N59": [8.34, 4.55, 7.32], "N60": [5.41, 4.22, 0.36], "N61": [8.78, 9.35, 7.65], "N62": [2.68, 0.18, 8.81], "N63": [6.59, 10.54, 3.47], "N64": [0.72, 2.88, 10.04], "Si65": [0.19, 9.79, 5.16], "Si66": [4.62, 8.1, 0.63], "Si67": [0.58, 10.62, 2.52], "Si68": [3.36, 0.32, 1.18], "Si69": [1.91, 2.86, 2.38], "Si70": [5.16, 2.37, 6.41], "Si71": [6.01, 0.01, 8.06], "Si72": [3.22, 4.07, 4.69], "Si73": [8.54, 7.73, 7.23], "Si74": [5.89, 0.03, 5.09], "Si75": [6.84, 1.52, 2.72], "Si76": [4.31, 8.19, 5.04], "Si77": [7.69, 1.59, 10.31], "Si78": [8.51, -0.06, 6.72], "Si79": [5.98, 5.63, 1.19], "Si80": [5.6, 5.83, 3.87], "Si81": [3.21, 9.35, 9.07], "Si82": [0.13, 4.29, 4.31], "Si83": [1.45, 7.29, 4.33], "Si84": [6.7, 8.83, 2.92], "Si85": [3.69, 1.57, 9.02], "Si86": [9.71, 1.98, 3.33], "Si87": [8.93, 9.93, 9.21], "Si88": [9.95, 3.58, 0.15], "Si89": [8.23, 4.39, 2.87], "Si90": [1.65, 5.39, 6.66], "Si91": [4.47, 3.08, 1.15], "Si92": [3.94, 4.32, 7.79], "Si93": [1.3, 3.11, 8.44], "Si94": [10.22, 1.64, 6.21], "Si95": [6.99, 10.07, 0.37], "Si96": [4.25, 1.71, 3.57], "Si97": [9.39, 8.5, 1.46], "Si98": [3.05, 5.73, 2.02], "Si99": [9.09, 7.19, 4.14], "Si100": [6.51, 7.19, 5.89], "Si101": [0.37, 1.46, 0.15], "Si102": [1.14, 0.17, 8.07], "Si103": [8.85, 5.76, 0.32], "Si104": [7.93, 2.86, 7.65], "Si105": [2.77, 6.66, 9.3], "Si106": [0.94, 7.31, 1.36], "Si107": [5.31, 7.75, 8.09], "Si108": [6.71, 4.64, 6.7], "Si109": [2.96, 9.94, 4.0], "Si110": [6.38, 4.36, 9.57], "Si111": [0.9, 7.96, 7.35], "Si112": [9.78, 5.19, 8.0], "Co113": [1.66, 9.08, -0.09]}}, "gap_in_hse06_ev": 4.48, "gap_in_r2scan_ev": 3.59, "levels": [{"charges": "+3/+2", "above_valence_edge_in_hse06_ev": -0.66, "below_conduction_edge_in_hse06_ev": 5.14, "above_valence_edge_in_r2scan_ev": -0.84, "notes_on_hse06": ["Here it lies below the valence edge, so charge +3 is at best metastable."]}, {"charges": "+2/+1", "above_valence_edge_in_hse06_ev": 1.37, "below_conduction_edge_in_hse06_ev": 3.11, "above_valence_edge_in_r2scan_ev": 0.62}, {"charges": "+1/0", "above_valence_edge_in_hse06_ev": 2.13, "below_conduction_edge_in_hse06_ev": 2.34, "above_valence_edge_in_r2scan_ev": 1.18}], "vertical_levels": [{"from_charge": "+3", "to_charge": "+2", "above_valence_edge_in_hse06_ev": 0.25, "below_conduction_edge_in_hse06_ev": 4.22}, {"from_charge": "+2", "to_charge": "+1", "above_valence_edge_in_hse06_ev": 2.13, "below_conduction_edge_in_hse06_ev": 2.35}, {"from_charge": "+1", "to_charge": "+2", "above_valence_edge_in_hse06_ev": 0.31, "below_conduction_edge_in_hse06_ev": 4.17}, {"from_charge": "0", "to_charge": "+1", "above_valence_edge_in_hse06_ev": 0.88, "below_conduction_edge_in_hse06_ev": 3.59}], "u_by_charge_in_hse06_ev": {"+2": 2.04, "+1": 0.76}, "states_in_hse06": [{"charge": "+3", "unpaired_electrons": 2, "carriers": "on or beside the defect", "formation_energy_in_r2scan_ev": 0.83, "correction_included_in_hse06_ev": 2.42, "bonds_of_the_added_Co": "N at 1.90, N at 2.00, N at 2.02, N at 2.23, N at 2.24 Å", "atoms_with_most_spin": [{"atom": "Co113", "spin": 2.03}], "other_minima": [{"uncorrected_energy_over_this_in_hse06_ev": -0.35, "unpaired_electrons": 4, "carriers": "some trapped elsewhere in the film"}, {"uncorrected_energy_over_this_in_hse06_ev": 0.51, "unpaired_electrons": 0}], "unpaired_electrons_tried_in_either_method": [0, 2, 4], "starts": {"HSE06": 3, "r²SCAN": 20}, "largest_force_ev_per_angstrom": 0.038, "relaxed_positions_of_atoms_that_moved_over_0.15_angstrom": {"N3": [0.21, -0.15, 9.57], "N20": [2.07, 8.26, 8.52], "N27": [3.34, 9.49, 0.27], "N45": [1.78, 7.1, 0.04], "N58": [9.77, 6.92, 1.03], "Si81": [3.34, 9.45, 8.96], "Si98": [3.21, 5.6, 2.35], "Si105": [2.75, 6.75, 9.15], "Si106": [0.82, 7.19, 1.46], "Co113": [1.25, 8.9, -0.26]}}, {"charge": "+2", "unpaired_electrons": 3, "carriers": "on or beside the defect", "lowest_of_the_charges_tried_at_fermi_levels": "below 1.37 eV", "formation_energy_in_r2scan_ev": -0.01, "correction_included_in_hse06_ev": 1.21, "bonds_of_the_added_Co": "N at 2.04, N at 2.13, N at 2.17, N at 2.22, N at 2.31 Å", "atoms_with_most_spin": [{"atom": "Co113", "spin": 2.65}, {"atom": "N45", "spin": 0.1, "from_the_added_atom_angstrom": 2.2, "bonds": "Si at 1.67, Si at 1.70, Co at 2.17 Å"}], "other_minima": [{"uncorrected_energy_over_this_in_hse06_ev": 0.21, "unpaired_electrons": 1}], "unpaired_electrons_tried_in_either_method": [1, 3], "starts": {"HSE06": 4, "r²SCAN": 23}, "largest_force_ev_per_angstrom": 0.019, "relaxed_positions_of_atoms_that_moved_over_0.15_angstrom": {"N3": [0.16, -0.08, 9.53], "N20": [2.12, 8.22, 8.47], "N45": [1.89, 6.9, 0.1], "N58": [9.8, 6.93, 0.98], "Si81": [3.32, 9.42, 8.95], "Si98": [3.2, 5.61, 2.33], "Si106": [0.87, 7.12, 1.4], "Co113": [1.25, 8.95, -0.21]}}, {"charge": "+1", "unpaired_electrons": 2, "carriers": "on or beside the defect", "lowest_of_the_charges_tried_at_fermi_levels": "above 1.37 eV and below 2.13 eV", "formation_energy_in_r2scan_ev": 0.61, "correction_included_in_hse06_ev": 0.42, "bonds_of_the_added_Co": "N at 2.06, N at 2.07, N at 2.28, Si at 2.35, N at 2.38 Å", "atoms_with_most_spin": [{"atom": "Co113", "spin": 1.9}], "unpaired_electrons_tried_in_either_method": [0, 2, 4], "starts": {"HSE06": 2, "r²SCAN": 13}, "largest_force_ev_per_angstrom": 0.018, "relaxed_positions_of_atoms_that_moved_over_0.15_angstrom": {"Co113": [1.24, 8.96, -0.16]}}, {"charge": "0", "unpaired_electrons": 1, "carriers": "on or beside the defect", "lowest_of_the_charges_tried_at_fermi_levels": "above 2.13 eV", "formation_energy_in_r2scan_ev": 1.79, "bonds_of_the_added_Co": "N at 2.14, N at 2.14, N at 2.18, N at 2.19, Si at 2.20 Å", "atoms_with_most_spin": [{"atom": "Co113", "spin": 1.27}, {"atom": "Si87", "spin": -0.18, "from_the_added_atom_angstrom": 2.2, "bonds": "N at 1.71, N at 1.72, N at 1.75, Co at 2.20 Å"}], "other_minima": [{"uncorrected_energy_over_this_in_hse06_ev": 0.89, "unpaired_electrons": 1, "carriers": "some trapped elsewhere in the film"}], "unpaired_electrons_tried_in_either_method": [1, 3], "starts": {"HSE06": 2, "r²SCAN": 15}, "largest_force_ev_per_angstrom": 0.031, "relaxed_positions_of_atoms_that_moved_over_0.15_angstrom": {"N3": [0.2, 0.1, 9.47], "N42": [4.79, 9.37, 8.32], "N45": [1.95, 6.68, 0.17], "N49": [7.05, 0.1, 9.36], "Si78": [8.52, -0.05, 6.91], "Si87": [9.58, 9.31, 9.33], "Si98": [3.16, 5.64, 2.27], "Co113": [0.38, 7.86, -0.81]}}]}